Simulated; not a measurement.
{"material": "amorphous Al₇₆Hf₂₄ oxide", "nominal_atomic_percent": {"Al": 29.01, "Hf": 9.16, "O": 61.83}, "how_its_cells_were_made": "The learned potential PET-MAD-S 1.6 cooled 6 melts of about 99 atoms (starting temperature 3800 to 4300 K) at 84 to 94 K/ps, with its pressure corrected to DFT's, to 45% of their starting temperature, and then to 300 K in a few ps. VASP, in r²SCAN+rVV10 without spin, then relaxed each glass's atoms and volume at 0 K. Springs kept the hot anions from pairing. So fast a quench leaves more disorder than a real glass has, and the composition may really crystallise or unmix.", "cell": "Number 1 of 6. One cell's values scatter about the glass's.", "atoms_in_the_cell": {"Al": 28, "Hf": 9, "O": 60}, "structure": {"method": "A learned potential's quench, last relaxed in r²SCAN+rVV10 by our DFT code.", "cubic_cell_side_angstrom": 10.312, "positions_angstrom": {"Al": [[5.22, 6.67, 7.68], [4.3, 2.61, 1.9], [7.29, 7.46, 6.21], [4.85, 3.06, 4.73], [1.22, 3.81, 8.51], [7.19, 3.33, 2.53], [9.55, 2.49, 0.93], [10.1, 5.84, 6.51], [7.86, 0.21, 0.72], [2.39, 3.94, 3.32], [9.52, 5.09, 0.06], [2.75, 1.93, 6.88], [8.26, 7.12, 3.67], [4.38, 8.03, 0.09], [2.45, 8.59, 2.78], [7.0, 9.05, 8.94], [2.84, 5.0, 6.14], [1.1, 6.69, 3.86], [6.94, 4.8, 8.56], [1.64, 6.37, 9.22], [2.89, 0.91, 4.35], [0.32, 0.54, 2.82], [9.07, 2.25, 8.5], [4.89, 9.92, 2.4], [6.86, 2.04, 6.82], [7.56, 4.65, 5.36], [6.97, 6.09, 1.02], [9.94, 4.53, 3.27]], "Hf": [[4.65, 1.1, 9.58], [10.16, 2.39, 5.68], [1.88, 9.73, 8.81], [9.49, 9.36, 6.32], [2.47, 7.93, 6.13], [5.19, 9.99, 6.07], [7.77, 0.24, 3.64], [4.1, 5.03, 0.23], [9.89, 8.24, 0.93]], "O": [[5.59, 1.03, 7.61], [8.18, 7.03, 1.93], [3.77, 9.56, 9.65], [9.3, 4.22, 1.61], [9.25, 9.92, 2.09], [5.65, 2.7, 3.19], [9.68, 6.17, 4.06], [3.11, 6.86, 10.08], [8.91, 1.32, 10.01], [0.69, 3.43, 4.24], [9.13, 4.37, 6.2], [4.46, 0.93, 1.37], [4.37, 10.08, 4.1], [2.75, 7.5, 4.13], [2.8, 1.32, 8.52], [6.46, 0.18, 9.88], [9.99, 3.53, 9.69], [7.45, 3.15, 8.26], [5.61, 7.94, 8.92], [6.51, 4.49, 1.47], [4.07, 1.73, 5.66], [3.1, 2.28, 3.27], [0.55, 5.42, 8.04], [3.59, 4.34, 4.72], [0.72, 8.53, 5.39], [0.54, 1.92, 1.86], [8.57, 1.46, 6.85], [7.16, 6.28, 4.74], [0.35, 2.53, 7.64], [3.27, 9.67, 6.67], [7.55, 9.08, 7.25], [5.53, 8.01, 6.22], [8.24, 3.82, 3.89], [4.57, 2.96, 0.05], [6.63, 9.8, 2.19], [9.64, 0.76, 4.42], [1.31, 5.25, 2.83], [9.1, 7.29, 6.58], [3.59, 4.27, 2.0], [1.38, 5.94, 5.64], [1.87, 10.19, 3.29], [0.98, 9.37, 0.18], [0.22, 10.1, 7.74], [0.21, 6.52, 0.05], [2.25, 4.64, 9.67], [5.24, 5.17, 8.82], [8.08, 8.71, 4.52], [1.73, 7.82, 8.08], [1.63, 1.37, 5.62], [3.66, 6.33, 6.91], [6.71, 0.83, 5.21], [6.86, 5.95, 7.17], [5.37, 6.71, 0.84], [7.95, 1.81, 1.97], [0.83, 7.89, 2.51], [3.88, 8.64, 1.78], [2.53, 3.65, 7.18], [7.91, 5.6, 9.83], [6.27, 3.46, 5.81], [8.29, 8.89, 10.15]]}}, "density": {"method": "The volume that VASP's r²SCAN+rVV10 gave after the learned potential's quench.", "known_error": "It was 4% from the measured density (root mean square) in 45 oxide glasses and dense films.", "g_per_cm3": 5.03}, "thermal_conductivity": {"method": "Calculated by the harmonic theory of Allen and Feldman, in r²SCAN+rVV10 without spin, by our plane-wave PAW DFT code. That relaxed the cell's atoms again at its volume, to 0.003 eV/Å, and found its force constants by perturbation theory, at 500 eV and Γ. They were interpolated to 4×4×4 wavevectors, with the long-ranged forces of the Born charges. A mode's diffusivity sums its couplings to the others by the heat flux, and we gave that sum's delta function a Gaussian's standard deviation of 1.5 meV, which is four spacings of the lower half of the modes. The modes have Bose–Einstein statistics, and the structure is frozen at every temperature. Anharmonicity, the long free paths of sound waves, any electrons' heat and a film's interfaces are left out.", "known_error": "It usually reads low, and it failed its check on films. For about 55 bulk oxide glasses at room temperature, it gave a median 0.8 of the measured value, and 0.65 to 1.1 for eight in ten. About a quarter of those were measured as diffusivities, which we multiplied by our own heat capacities. For 19 oxide and nitride films the median was 0.8 too, but that range was 0.5 to 1.6, and it predicted the changes between one laboratory's films no better than assuming none. In–Zn and In–Ga–Zn oxides read 0.45 to 0.75, and no oxide of Hf or Zr could be checked. Other temperatures are nearly unchecked, and the cold values can be much lower still, as Si₃N₄'s was at 100 K.", "at_300_k_w_per_m_k": 1.07, "along_x_y_and_z_at_300_k_w_per_m_k": [1.12, 1.02, 1.08], "by_temperature_w_per_m_k": {"100 K": 0.403, "150 K": 0.634, "200 K": 0.822, "250 K": 0.966, "300 K": 1.07, "400 K": 1.22, "500 K": 1.3, "600 K": 1.35}}, "dielectric_response": {"method": "Perturbation theory in r²SCAN+rVV10 by our DFT code, on a shifted 2×2×2 mesh, with the ions' part from the harmonic modes at Γ. One soft mode can dominate that part in a cell.", "known_error": "These weren't themselves checked against measurements. In 356 oxide cells both constants were a median 2% above those of a method in VASP, whose static constant erred by about 25% against measured oxides. That one was 1.6 to 1.8 times too high for five of nine films with much La or Zr, and only 0.4 to 0.6 of the four highest measured constants, those of Nb₂O₅, SrTa₂O₆, LaLuO₃ and a bismuth borate.", "electronic_dielectric_constant": 3.21, "static_dielectric_constant": 10.7, "mean_born_charges_e": {"Al": 2.85, "Hf": 4.69, "O": -2.03}}, "run_times": ["r²SCAN+rVV10 relaxation, perturbation theory with a field and Allen–Feldman sums in our DFT code (97 atoms): 398 s on 16 vCPUs (AMD EPYC)."]}